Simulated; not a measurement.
{"formula": "SrGdCuTeS2", "space_group": "Cmcm", "property": "effective masses", "method": {"name": "r²SCAN+rVV10 without spin–orbit coupling or phonons, as the bare bands' conductivity masses, averaged over each edge's carriers at 300 K", "program": "The DFT code and BoltzTraP2 26.3.1", "known_error": "We have no test on magnets, whose masses depend strongly on the functional."}, "notes": ["A carrier's mass is the harmonic mean over directions.", "The distance to the next band is the least at one k-point, among the states within 0.1 eV of the edge.", "Spin–orbit coupling on its heavy atoms can change the masses markedly.", "The moments are held in their order, which a real crystal may have lost at 300 K. Another order, even of nearly the same energy, can halve or double a heavy mass.", "Values are capped at 50 mₑ. A heavier mass is only rough, and the interpolation's noise can make it far too light.", "The remaining notes are on the crystal's structure and ground state.", "Without spin–orbit coupling, a narrow gap in r²SCAN+rVV10 of a compound of Sb, Te, Hg or Tl can be too wide as well as too narrow.", "r²SCAN+rVV10 can choose the wrong magnetic order, or give one to a crystal that really has none."], "values": {"electron_mass_mₑ": 0.81, "electron_masses_by_direction_mₑ": {"along a": 0.43, "along c": 1.1, "along b": 2.2}, "electron_density_of_states_mass_mₑ": 1.1, "effective_density_of_conduction_states_at_300_K_per_cm3": 2.9e+19, "distance_to_the_next_conduction_band_of_its_spin_eV": 0.3, "hole_mass_mₑ": 0.58, "hole_masses_by_direction_mₑ": {"along a": 0.23, "along c": 1.2, "along b": "over 50"}, "hole_density_of_states_mass_mₑ": 2.1, "effective_density_of_valence_states_at_300_K_per_cm3": 7.5e+19, "distance_to_the_next_valence_band_of_its_spin_eV": 0.15}, "structure": {"cell": {"a": 4.037, "b": 13.887, "c": 11.028}, "sites": [["Sr", "4c", 0, 0.214, 0.25], ["Gd", "4a", 0, 0, 0], ["Cu", "4c", 0, 0.5207, 0.25], ["Te", "4c", 0, 0.9009, 0.25], ["S", "8f", 0, 0.379, 0.582]], "relaxed_in": "r²SCAN+rVV10", "starting_structure": "a calculated one from the Open Quantum Materials Database"}, "ground_state": {"method": "r²SCAN+rVV10", "program": "dft", "energy_above_hull_meV_per_atom": 59, "magnetic_order": "antiferromagnetic"}, "notes_on_the_results": {"notes": ["Holes: 0.23 mₑ along a, 1.25 along c and 370 along b, with a harmonic mean of 0.58. Their density-of-states mass, with all bands and valleys, is 2.07 mₑ. At the edge's own wavevector, the next band of its spin lies 0.28 eV lower. Among the states within 0.1 eV of the edge, that vertical distance falls to about 0.15 eV.", "The magnetic cell is twice as large as the crystal's primitive cell. That folds the bands, so the next band can be the same one, brought from another wavevector."]}, "run_times": {"this_property": ["r²SCAN+rVV10 single point with band energies, 7 runs (24 atoms, 72 k-points, spin-polarised): from 43 s (bands at 1 k-point) to 4.9 min (bands at 320 k-points) on 16 vCPUs (Intel Xeon), summing to 19 min.", "BoltzTraP2, band interpolation and Boltzmann transport (24 atoms, 10 bands, 682 irreducible k-points): 22 s on 4 vCPUs (AMD EPYC).", "Together these used 5.0 vCPU-hours."]}}